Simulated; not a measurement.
{"formula": "SrPb2O2Cl2", "space_group": "C2/m", "property": "spin–orbit splittings at the band edges", "method": {"name": "r²SCAN with spin–orbit coupling", "program": "dft", "known_error": "In our tests on 11 semiconductors with no atom heavier than tellurium, r²SCAN's split-off energies were typically 5% under the measured ones (in Carrier and Wei, arXiv:cond-mat/0403409), while its gaps are usually too narrow, and its spin splittings have had only one test against measurement (Sakano et al., arXiv:1205.3005)."}, "notes": ["The bands, and so the gap, were made self-consistent with spin–orbit coupling, with no atom moved.", "The crystal has an inversion, which with time reversal keeps every level twofold, so no band's spins are split.", "Coordinates of k are in the reciprocal axes of the conventional cell.", "The remaining notes are on the crystal's structure and ground state.", "The gap in r²SCAN+rVV10 is typically 20 to 30% too narrow, by our tests.", "With spin–orbit coupling a gap in r²SCAN+rVV10 is usually too narrow, so it needn't be nearer the real one than the gap without."], "structure": {"cell": {"a": 13.445, "b": 3.88, "c": 8.109, "beta": 127.95}, "sites": [["Sr", "2a", 0, 0, 0], ["Pb", "4i", 0.1729, 0, 0.7656], ["O", "4i", 0.2051, 0, 0.075], ["Cl", "4i", 0.4307, 0, 0.6851]], "relaxed_in": "r²SCAN+rVV10", "starting_structure": "a calculated one, made by putting other elements into a structure from the Materials Project or the Crystallography Open Database and relaxing it with the learned potential PET-OMat"}, "values": {"r²SCAN_gap_without_the_coupling_eV": 2.8, "r²SCAN_gap_with_the_coupling_eV": 2.68, "valence_top_at": "Γ", "conduction_bottom_at": "near k = (1, 0, −0.29)", "valence_spin_splitting_meV": 0, "valence_spin_splitting_coefficient_α_eV_Å": 0, "conduction_spin_splitting_meV": 0, "conduction_spin_splitting_coefficient_α_eV_Å": 0}, "ground_state": {"method": "r²SCAN+rVV10", "program": "dft", "energy_above_hull_meV_per_atom": 37, "magnetic_order": "none"}, "notes_on_the_results": {"notes": ["Without the coupling, neither edge is a threefold level that lies clear of the other bands, so no split-off energy is given."]}, "run_times": {"this_property": ["r²SCAN single point, 2 runs (7 atoms): 7 s (60 k-points) and 17 s (240 k-points) on 4 vCPUs (Intel Xeon).", "r²SCAN single point with band energies, 3 runs (7 atoms, 60 k-points): from 8 s (bands at 25 k-points) to 14 s (bands at 139 k-points) on 4 vCPUs (Intel Xeon), summing to 32 s.", "r²SCAN+SOC single point with band energies (7 atoms, 60 k-points, with a search for the band edges over many further k-points): 10 s on 16 vCPUs (Intel Xeon).", "Together these used 6.4 vCPU-minutes."]}}